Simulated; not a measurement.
{"formula": "CoPd2Pt9", "space_group": "P4/mmm", "property": "Bader charges", "method": {"name": "r²SCAN, with Bader's analysis of the density", "program": "our DFT code", "known_error": "In our tests on over 100 crystals, our DFT code's and VASP's mean charges of an element differed by 0.01 e in the median, and by about 0.3 e at most, in perchlorates, where our DFT code's match a calculation with all the electrons."}, "notes": ["Sites are numbered by element in the order of the structure's list, and are given only where an element's atoms differ by 0.05 e or more.", "A Bader charge is not an oxidation state: in a salt it's usually smaller, and in an alloy it also counts how the atoms share the space.", "Our own script averages the atoms' charges, and gives any maximum of the density on a bond between two like atoms of a non-metal or metalloid to those atoms.", "Electrons between the atoms, as in an electride, count as an atom's unless the density has a maximum there.", "The values leave out spin–orbit coupling.", "The remaining notes are on the crystal's structure and ground state.", "r²SCAN puts the magnetic metals Cr, Fe and Co too low in energy beside many of their compounds, so one that has been made can seem unstable, most of all where that element is among its competing phases.", "r²SCAN can give a metal moments that are too large, or that the real one lacks, and can choose the wrong order."], "structure": {"cell": {"a": 3.898, "c": 11.8}, "sites": [["Co", "1a", 0, 0, 0], ["Pd", "2g", 0, 0, 0.3317], ["Pt", "1c", 0.5, 0.5, 0], ["Pt", "2e", 0, 0.5, 0.5], ["Pt", "2h", 0.5, 0.5, 0.3295], ["Pt", "4i", 0, 0.5, 0.1607]], "relaxed_in": "r²SCAN", "starting_structure": "a calculated one from the Alexandria database"}, "values": {"mean_charges_e": {"Co": 0.8, "Pd": 0.18, "Pt": -0.13}, "charges_of_unlike_sites_e": {"Pt1": -0.2, "Pt2": -0.07, "Pt3": -0.08, "Pt4": -0.16}, "mean_basin_volumes_Å3": {"Co": 9.6, "Pd": 13.5, "Pt": 15.9}}, "ground_state": {"method": "r²SCAN", "program": "our DFT code", "energy_above_hull_meV_per_atom": 1, "magnetic_order": "antiferromagnetic"}, "run_times": {"this_property": ["Our DFT code, r²SCAN single point with Bader charges (24 atoms, 324 k-points, spin-polarised): 14 min on 16 vCPUs (Intel Xeon)."]}}